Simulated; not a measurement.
{"reaction": "[Sn(H₂O)₅]²⁺ + C₃H₄N₂ ⇌ [Sn(C₃H₄N₂)(H₂O)₃]²⁺ + 2 H₂O", "what": "Binding of C₃H₄N₂, to give Sn(II) with 1 × pyrazole, at a net charge of +2", "ligand": {"name": "pyrazole", "as_a_neutral_molecule": "C₃H₄N₂", "SMILES_without_its_movable_protons,_and_with_its_donors_numbered": "c1cc[n-:1][n:2]1"}, "about": "An equilibrium in water at 25 °C and infinite dilution, of the sort that decides what wet etches, cleans and polishes dissolve and keep in solution. A complex here has one central atom, and is given in its lowest form found, with whatever number of bound waters that has. Ions and ligands are crossed to fill series, so many of these species would really precipitate, polymerise or react further, or form too slowly to be seen, and none of that is considered.", "series": ["Binding of C₃H₄N₂, to give M(II) with 1 × pyrazole, at a net charge of +2", "Binding of L, with a charge of 0, to give Sn(II) with 1 × L, at a net charge of +2", "Binding of C₃H₄N₂, to give Sn(II) with n × pyrazole, at a net charge of +2"], "method": {"solvent": "There are two models of the water, both inside a continuum. The fuller one gives each solute 12 explicit outer waters, beyond any that are bound to its centre. The other has no outer waters. The continuum has no hydrogen bonds, and hydrates small or highly charged ions too weakly, so without outer waters a reaction that neutralises charge is often too favourable by many powers of ten.", "structures": "The learned potential OrbMol-v2, with a cheap continuum and corrections from DFT, searched the number of bound waters, the donors, the protons' places, the shape and the conformation. The lowest forms were then relaxed in B3LYP-D4 by PySCF, in C-PCM water with SMD's radii, with def2-SVP on H to F, def2-TZVP on heavier atoms (less the main groups' f functions), and diffuse functions on N, chalcogens and halogens. They were ranked by their free energy in ωB97M-V, the main method, less 8 kJ/mol for each bound water, which is our estimate of its gain from outer waters. The lowest was given outer waters, as were any close second and any likely form with one or two more bound waters, which may last only among outer ones. The lowest of those was then taken, by that method and the potential's vibrations, or by DFT's own where those were in doubt. It's used in every method. The model with no outer waters uses the form from which that cluster was begun, which needn't be its own lowest. Except under its clusters, a species is described below as it is with no outer waters.", "outer_waters": "The learned potential searched about 250 arrangements of the outer waters on that form, and B3LYP-D4 relaxed the whole of the likeliest cluster in which the solute keeps its protons and ligands. Its vibrations are from one-sided differences of DFT's forces, less the potential's estimate of their anharmonic error. A solute X has the chemical potential of X(H₂O)₁₂, less that of (H₂O)₁₂ at a twelfth of the liquid's concentration. One minimum so stands for the liquid's many arrangements. Bound waters may come off as it relaxes, which leaves more than 12 outer ones, and those further ones are subtracted at water's own chemical potential. The solute's conformation isn't searched again among the waters, so it may keep an inner hydrogen bond that they would really open. A free ligand, or an ion with only water's ligands, usually has the mean of two or three independent searches. Any CCSD(T) value with outer waters is ωB97M-V's, plus what CCSD(T) changes in the reaction without them, in which each proton is for this counted as H₃O⁺ less H₂O. There is none if a species has another form among the waters.", "free_energies": "All methods share the terms for nuclear motion: a rigid rotor with B3LYP-D4's unscaled harmonic vibrations, from differences of its forces, with Grimme's free-rotor entropy for modes under about 100 cm⁻¹. Small imaginary wavenumbers, which waters' nearly free turns often give, count as real. The terms include the spin's multiplicity and the symmetry number, which for a complex and its clusters is that of its donors on the nearest ideal polyhedron, halved if it's chiral and its ligand isn't. A linear complex has the whole molecule's, if that is larger. Other forms, conformers and orbital degeneracy aren't counted. Solutes are at 1 mol/L, and water is the pure liquid.", "further_searches": "The outer waters of [Sn(H₂O)₅]²⁺ were searched three more times than usual, since its first result was in doubt, and it has the mean of the clusters that are given below.", "energies": "Final energies are single points by PySCF, in the def2-TZVPD basis with density fitting, in SMD's continuum of water at 25 °C, with SMD18's radii for Br and I and at least 2 Å for each metal. Elements past Kr have def2's scalar-relativistic core potentials, and there is no other relativity, no spin–orbit coupling and no counterpoise correction. The second continuum is C-PCM, with 1.2 times the van der Waals radii (1.32 Å for H, and at least 2.4 Å for metals) and no surface tensions. The values in a vacuum are on the same structures. There most ions with two or more negative charges don't bind their last electrons, which only the basis holds in. CCSD(T) is a composite estimate of its basis limit in a vacuum, with ωB97M-V's solvation energy added: Hartree–Fock in quadruple zeta, MP2's correlation extrapolated from triple and quadruple zeta (both by PySCF), and Psi4's DLPNO-CCSD(T) less its local MP2 in triple zeta, with its normal cut-offs, but for a tight one on pairs and looser ones on triples. The bases are jun-cc-pV(n+d)Z for H, B to F and Al to Cl, cc-pwCVnZ for the d block, and aug-cc-pwCVnZ less its highest diffuse shell for the heavier p block, with core potentials from Cu on. The d block's outer cores and the heavier p block's d shells are correlated, and other cores are frozen. On 14 small reactions of ours, the local approximation was 0.014 eV (0.6% of their mean size) from canonical CCSD(T) on average, and at most 0.04 eV (3%), and bound every complex a little too weakly.", "water": "With outer waters, a water molecule's chemical potential is the step from (H₂O)₁₂ to (H₂O)₁₃, by the means of about 16 searches of each. Without them, it's that of one molecule in the continuum, at 55.34 mol/L.", "properties": "Charges, spins and Wiberg's bond orders are of ωB97M-V's orbitals in SMD, in intrinsic atomic orbitals that are built on the free atoms' Hartree–Fock orbitals. The frontier levels are that calculation's too, where the lowest empty one is often a diffuse state, and the dipole is about the centre of mass.", "tests": "Of 464 species that were searched again with twice the starts, 13 came out over 14 kJ/mol lower with outer waters, which is 2.5 powers of ten in a constant, and 13 as much higher. The largest fall was 25 kJ/mol. Of 925 searches of outer waters on ions that had several, 1 ended over 25 kJ/mol above their middle one, or the lower of two. Such a stray is left out, but wouldn't be noticed in a complex with a ligand, which nearly always has only one. In 189 reactions with no outer waters, ωB97M-V/def2-QZVPPD was 2.9 kJ/mol from the main method on average (4.2% of their free energies' mean size). In 189 reactions with no outer waters, ωB97M-V by Psi4 was 0.9 kJ/mol from the main method on average (1.3% of their free energies' mean size).", "runs": "The runs below include those on rival forms, whose warnings needn't apply to the forms that are used."}, "results": [{"model": "with 12 outer waters", "equation": "[Sn(H₂O)₅]²⁺ + C₃H₄N₂ ⇌ [Sn(C₃H₄N₂)(H₂O)₃]²⁺ + 2 H₂O", "known_error": "Against 553 binding constants that were measured, or follow from measured constants, ωB97M-V's values with 12 outer waters were 2.5 powers of ten off on average (50% of their mean size), with a mean error of +1.8. The other methods' average misses were: PBE0-D3(BJ) 3.3, r²SCAN-D4 2.9, CCSD(T) 2.5 (on 131). Between like-charged cases that differ only in the ion or the ligand, the 2741 changes were off by 67% of their measured mean size, and 92% of the 1754 of a power of ten or more had the right sign. Within one oxidation state, the 2708 changes were off by 67% of their measured mean size, and 92% of the 1736 of a power of ten or more had the right sign. The check of ωB97M-V, whose marks were 2 powers of ten, 50% and 85%, was missed. For the 270 with a ligand that we class, like this one, as binding by one donor, the mean error was +0.3, with a standard deviation of 1.9. For the 78 with this case's charges, the mean error was +2.4, with a standard deviation of 1.8. For the 15 with this ion, the mean error was +0.1, with a standard deviation of 3.9. Too few have this ligand to give an error for those.", "scatter": "Independent searches of one solute's outer waters scatter by about 6 kJ/mol, which here is a standard deviation of about 1.3 in the value.", "log₁₀ K of binding": {"ωB97M-V": 2.4, "PBE0-D3(BJ)": 2.5, "r²SCAN-D4": 2.8, "CCSD(T)": 3.7}, "agreement": "The 4 methods agree in sign, and span 1.3, or 54% of ωB97M-V's value. They share the structures and the model of the water, whose errors aren't in that spread."}, {"model": "with no outer waters", "equation": "[Sn(H₂O)₅]²⁺ + C₃H₄N₂ ⇌ [Sn(C₃H₄N₂)(H₂O)₃]²⁺ + 2 H₂O", "known_error": "Against 553 binding constants that were measured, or follow from measured constants, ωB97M-V's values with no outer waters were 9.3 powers of ten off on average (185% of their mean size), with a mean error of +9.3. The other methods' average misses were: PBE0-D3(BJ) 10.0, r²SCAN-D4 10.1, LC-ωPBE-D3(BJ) 10.4, CCSD(T) 9.1 (on 188). Between like-charged cases that differ only in the ion or the ligand, the 2741 changes were off by 121% of their measured mean size, and 93% of the 1754 of a power of ten or more had the right sign. Within one oxidation state, the 2708 changes were off by 120% of their measured mean size, and 93% of the 1736 of a power of ten or more had the right sign. The check of ωB97M-V, whose marks were 2 powers of ten, 50% and 85%, was missed. For the 270 with a ligand that we class, like this one, as binding by one donor, the mean error was +6.9, with a standard deviation of 5.1. For the 78 with this case's charges, the mean error was +4.3, with a standard deviation of 3.5. For the 15 with this ion, the mean error was +10.8, with a standard deviation of 7.8. Too few have this ligand to give an error for those.", "log₁₀ K of binding": {"ωB97M-V": 2.0, "PBE0-D3(BJ)": 2.5, "r²SCAN-D4": 1.5, "LC-ωPBE-D3(BJ)": 3.8, "CCSD(T)": 3.2}, "agreement": "The 5 methods agree in sign, and span 2.3, or 115% of ωB97M-V's value. They share the structures and the model of the water, whose errors aren't in that spread.", "in_another_continuum": {"ωB97M-V in C-PCM": 1.8}}], "free_energy's_parts_kJ_per_mol": {"ωB97M-V energy in a vacuum": -14.6, "ωB97M-V SMD solvation": 8.2, "B3LYP-D4 nuclear motion, with spin and symmetry": -4.8, "total with no outer waters": -11.2, "ωB97M-V change to the model with outer waters": -2.7, "total with 12 outer waters": -13.9}, "species": [{"species": "[Sn(H₂O)₅]²⁺", "spin": "singlet", "coordination_number": 5, "shape": "irregular, and nearest to square pyramidal", "bonds_to_the_centre": [{"donor": "H₂O", "B3LYP-D4_lengths_Å": [2.319, 2.481, 2.482, 2.491, 2.507], "ωB97M-V_bond_orders": [0.33, 0.26, 0.25, 0.25, 0.25]}], "ωB97M-V_charges_e": {"Sn": 1.26, "H₂O, on average": 0.15}, "most_positive_proton": {"on": "O", "ωB97M-V_charge_e": 0.44, "B3LYP-D4_bond_length_Å": 0.973}, "ωB97M-V_levels_eV": {"highest filled": -10.221, "lowest empty": 0.489}, "ωB97M-V_dipole_D": 5.11, "ωB97M-V_SMD_solvation_energy_kJ_per_mol": -917.5, "CCSD_T1_diagnostic": 0.0118, "B3LYP-D4_zero_point_energy_kJ_per_mol": 315.7, "symmetry_number": 4, "searched": {"relaxations by the learned potential": 264, "constitutions ranked by DFT": 10, "forms that DFT began to relax": 6}, "other_forms": [{"form": "[Sn(H₂O)₆]²⁺", "spin": "singlet", "shape": "pentagonal pyramidal", "donors": {"H₂O": 6}, "free_energy_above_it_with_no_outer_waters_kJ_per_mol": {"ωB97M-V": 6.6, "PBE0-D3(BJ)": 8.4, "r²SCAN-D4": 5.4, "LC-ωPBE-D3(BJ)": 10.0}}, {"form": "[Sn(H₂O)₄]²⁺", "spin": "singlet", "shape": "seesaw", "donors": {"H₂O": 4}, "free_energy_above_it_with_no_outer_waters_kJ_per_mol": {"ωB97M-V": 3.4, "PBE0-D3(BJ)": 4.0, "r²SCAN-D4": 6.8, "LC-ωPBE-D3(BJ)": -0.4}}], "forms_compared_with_outer_waters": {"about": "Each is from its own search, and as DFT left it. Their free energies are by ωB97M-V and the learned potential's vibrations, and are unsure by about 10 kJ/mol. ", "forms": [{"form": "[Sn(H₂O)₅]²⁺", "spin": "singlet", "shape": "square pyramidal", "donors": {"H₂O": 5}, "free_energy_kJ_per_mol": 0}, {"form": "[Sn(H₂O)₆]²⁺", "spin": "singlet", "shape": "pentagonal pyramidal", "donors": {"H₂O": 6}}]}, "its_clusters_with_outer_waters": [{"hydrogen_bonds_given_to_the_outer_waters": 8, "hydrogen_bonds_taken_from_them": 2, "ωB97M-V_charge_on_them_e": 0.56, "B3LYP-D4_bonds_to_the_centre_Å": {"H₂O": [2.218, 2.295, 2.387, 2.653, 2.821]}, "ωB97M-V_chemical_potential_less_that_with_no_outer_waters_kJ_per_mol": -32.2}, {"hydrogen_bonds_given_to_the_outer_waters": 9, "hydrogen_bonds_taken_from_them": 3, "ωB97M-V_charge_on_them_e": 0.55, "B3LYP-D4_bonds_to_the_centre_Å": {"H₂O": [2.281, 2.332, 2.442, 2.587, 2.758]}, "ωB97M-V_chemical_potential_less_that_with_no_outer_waters_kJ_per_mol": -6.0}, {"hydrogen_bonds_given_to_the_outer_waters": 9, "hydrogen_bonds_taken_from_them": 2, "ωB97M-V_charge_on_them_e": 0.58, "B3LYP-D4_bonds_to_the_centre_Å": {"H₂O": [2.224, 2.322, 2.39, 2.698, 2.752]}, "ωB97M-V_chemical_potential_less_that_with_no_outer_waters_kJ_per_mol": -17.1}, {"hydrogen_bonds_given_to_the_outer_waters": 10, "hydrogen_bonds_taken_from_them": 2, "ωB97M-V_charge_on_them_e": 0.6, "B3LYP-D4_bonds_to_the_centre_Å": {"H₂O": [2.259, 2.321, 2.441, 2.565, 2.777]}, "ωB97M-V_chemical_potential_less_that_with_no_outer_waters_kJ_per_mol": -20.9}, {"hydrogen_bonds_given_to_the_outer_waters": 10, "hydrogen_bonds_taken_from_them": 2, "ωB97M-V_charge_on_them_e": 0.63, "B3LYP-D4_bonds_to_the_centre_Å": {"H₂O": [2.229, 2.364, 2.514, 2.525, 2.742]}, "ωB97M-V_chemical_potential_less_that_with_no_outer_waters_kJ_per_mol": -21.6}]}, {"species": "C₃H₄N₂", "spin": "singlet", "the_ligands'_movable_protons_are_on": {"ring N": 1}, "most_positive_proton": {"on": "N", "ωB97M-V_charge_e": 0.366, "B3LYP-D4_bond_length_Å": 1.018}, "ωB97M-V_most_negative_donor's_charge_e": -0.34, "ωB97M-V_levels_eV": {"highest filled": -9.419, "lowest empty": 1.356}, "ωB97M-V_dipole_D": 3.29, "ωB97M-V_SMD_solvation_energy_kJ_per_mol": -28.4, "CCSD_T1_diagnostic": 0.012, "B3LYP-D4_zero_point_energy_kJ_per_mol": 186.8, "symmetry_number": 1, "searched": {"relaxations by the learned potential": 132, "constitutions ranked by DFT": 1, "forms that DFT began to relax": 1}, "its_clusters_with_outer_waters": [{"hydrogen_bonds_given_to_the_outer_waters": 1, "hydrogen_bonds_taken_from_them": 2, "ωB97M-V_charge_on_them_e": -0.06, "ωB97M-V_chemical_potential_less_that_with_no_outer_waters_kJ_per_mol": 16.0}, {"hydrogen_bonds_given_to_the_outer_waters": 1, "hydrogen_bonds_taken_from_them": 2, "ωB97M-V_charge_on_them_e": -0.07, "ωB97M-V_chemical_potential_less_that_with_no_outer_waters_kJ_per_mol": 16.1}, {"hydrogen_bonds_given_to_the_outer_waters": 1, "hydrogen_bonds_taken_from_them": 2, "ωB97M-V_charge_on_them_e": -0.06, "ωB97M-V_chemical_potential_less_that_with_no_outer_waters_kJ_per_mol": 13.5}]}, {"species": "[Sn(C₃H₄N₂)(H₂O)₃]²⁺", "spin": "singlet", "coordination_number": 4, "shape": "distorted seesaw", "bonds_to_the_centre": [{"donor": "ring N of C₃H₄N₂", "B3LYP-D4_lengths_Å": [2.27], "ωB97M-V_bond_orders": [0.48]}, {"donor": "H₂O", "B3LYP-D4_lengths_Å": [2.326, 2.469, 2.472], "ωB97M-V_bond_orders": [0.34, 0.26, 0.26]}], "ωB97M-V_charges_e": {"Sn": 1.23, "C₃H₄N₂": 0.29, "H₂O, on average": 0.16}, "the_ligands'_movable_protons_are_on": {"ring N": 1}, "most_positive_proton": {"on": "O", "ωB97M-V_charge_e": 0.447, "B3LYP-D4_bond_length_Å": 0.974}, "ωB97M-V_levels_eV": {"highest filled": -10.158, "lowest empty": 0.211}, "ωB97M-V_dipole_D": 10.15, "ωB97M-V_SMD_solvation_energy_kJ_per_mol": -876.1, "CCSD_T1_diagnostic": 0.0137, "B3LYP-D4_zero_point_energy_kJ_per_mol": 382.9, "symmetry_number": 1, "searched": {"relaxations by the learned potential": 176, "constitutions ranked by DFT": 12, "forms that DFT began to relax": 9}, "other_forms": [{"form": "[Sn(C₃H₄N₂)(H₂O)₂]²⁺", "spin": "singlet", "shape": "trigonal pyramidal", "donors": {"ring N of C₃H₄N₂": 1, "H₂O": 2}, "the_ligands'_movable_protons_are_on": {"ring N": 1}, "free_energy_above_it_with_no_outer_waters_kJ_per_mol": {"ωB97M-V": 13.1, "PBE0-D3(BJ)": 12.1, "r²SCAN-D4": 15.3, "LC-ωPBE-D3(BJ)": 10.3}}], "B3LYP-D4_harmonic_wavenumbers_cm⁻¹": "31 50 79 91 115 131 135 154 160 183 188 202 213 221 272 390 399 481 539 570 593 631 641 680 786 900 920 942 958 1056 1067 1135 1202 1289 1396 1442 1522 1560 1569 1582 1583 3259 3270 3282 3552 3712 3731 3733 3790 3811 3812", "B3LYP-D4_atoms_Å": "Sn 0.000 0.000 0.000; C -0.836 3.022 -0.954; C -0.345 4.159 -1.613; C 0.956 3.826 -1.983; N 1.185 2.571 -1.557; N 0.107 2.068 -0.930; H -1.809 2.841 -0.499; H -0.863 5.096 -1.796; H 1.726 4.386 -2.511; O 2.183 -0.059 -0.800; O 1.270 1.242 1.718; O -0.299 -0.551 -2.388; H 2.029 2.003 -1.649; H 2.366 -0.753 -1.459; H 2.871 -0.141 -0.116; H 1.990 1.818 1.408; H 1.670 0.674 2.399; H -0.228 -1.501 -2.586; H 0.294 -0.110 -3.021", "forms_compared_with_outer_waters": {"about": "Each is from its own search, and as DFT left it. Their free energies are by ωB97M-V and the learned potential's vibrations, and are unsure by about 10 kJ/mol. ", "forms": [{"form": "[Sn(C₃H₄N₂)(H₂O)₃]²⁺", "spin": "singlet", "shape": "seesaw", "donors": {"ring N of C₃H₄N₂": 1, "H₂O": 3}, "the_ligands'_movable_protons_are_on": {"ring N": 1}, "free_energy_kJ_per_mol": 0}, {"form": "[Sn(C₃H₄N₂)(H₂O)₄]²⁺", "spin": "singlet", "shape": "square pyramidal", "donors": {"ring N of C₃H₄N₂": 1, "H₂O": 4}, "the_ligands'_movable_protons_are_on": {"ring N": 1}, "free_energy_kJ_per_mol": 9}]}, "its_clusters_with_outer_waters": [{"hydrogen_bonds_given_to_the_outer_waters": 7, "hydrogen_bonds_taken_from_them": 2, "ωB97M-V_charge_on_them_e": 0.47, "B3LYP-D4_bonds_to_the_centre_Å": {"ring N of C₃H₄N₂": [2.308], "H₂O": [2.242, 2.379, 2.455]}, "ωB97M-V_chemical_potential_less_that_with_no_outer_waters_kJ_per_mol": -25.1}], "the_first_cluster's_B3LYP-D4_atoms_Å": "Sn 0.000 0.000 0.000; C -0.973 3.063 -0.420; C -1.081 4.148 -1.302; C -0.545 3.685 -2.500; N -0.152 2.414 -2.305; N -0.409 2.017 -1.044; H -1.262 2.985 0.627; H -1.491 5.133 -1.096; H -0.418 4.163 -3.470; O 2.018 -0.129 -0.969; O 1.218 1.532 1.353; O -0.539 -0.758 -2.272; H 0.225 1.765 -3.015; H 2.134 -0.838 -1.677; H 2.799 -0.267 -0.345; H 1.711 2.246 0.866; H 1.880 1.061 1.927; H -0.362 -1.709 -2.442; H -0.011 -0.305 -2.984; O 4.339 -2.965 -0.907; H 5.183 -3.229 -1.305; H 3.771 -2.684 -1.663; O 2.621 -1.925 -2.805; H 1.829 -2.369 -3.194; H 2.965 -1.307 -3.486; O 3.395 0.252 -4.345; H 3.581 0.953 -3.675; H 3.948 0.449 -5.116; O 0.665 0.561 -4.291; H 1.633 0.420 -4.413; H 0.211 -0.007 -4.952; O 3.469 1.951 -2.153; H 4.336 1.756 -1.732; H 2.867 1.270 -1.779; O -0.840 -1.362 -5.606; H -1.071 -1.527 -6.532; H -1.680 -1.114 -5.147; O 4.195 -0.600 0.437; H 4.379 -1.483 0.027; H 4.848 0.026 0.049; O 0.262 -3.013 -3.678; H 0.095 -3.963 -3.772; H -0.122 -2.580 -4.477; O 5.827 1.284 -0.803; H 6.210 1.973 -0.237; H 6.571 0.948 -1.329; O 2.447 3.505 -0.048; H 2.857 3.082 -0.837; H 3.178 3.940 0.415; O 2.983 0.074 2.781; H 3.536 -0.222 2.018; H 3.586 0.554 3.368; O -2.831 -0.535 -3.907; H -3.519 -1.179 -3.678; H -2.170 -0.598 -3.184"}], "run_times": ["a search by a learned potential (OrbMol-v2, with a cheap continuum), with single points by B3LYP-D4 in C-PCM water in PySCF, 3 runs (3 to 19 atoms): 18 to 232 s each on 8 vCPUs (AMD EPYC).", "relaxation of the likeliest forms by B3LYP-D4 in C-PCM water, in PySCF, 3 runs (13 to 25 atoms): 118 to 827 s each on 8 vCPUs (AMD EPYC, Intel Xeon).", "a search by a learned potential (OrbMol-v2, with a cheap continuum), with single points and forces by B3LYP-D4 in C-PCM water in PySCF, 2 runs (19 to 25 atoms): 189 to 423 s each on 8 vCPUs (AMD EPYC, Intel Xeon).", "relaxation of the likeliest forms by B3LYP-D4 in C-PCM water, in PySCF, 2 runs (3 to 9 atoms): 17 to 26 s each on 4 vCPUs (AMD EPYC).", "vibrations by B3LYP-D4 in C-PCM water, in PySCF, 3 runs (3 to 13 atoms): 5 to 442 s each on 4 vCPUs (AMD EPYC, Intel Xeon).", "def2-TZVPD single points in PySCF, in four functionals in SMD water, and in ωB97M-V also in C-PCM and a vacuum, 10 runs (3 to 19 atoms): 11 to 368 s each on 4 vCPUs (AMD EPYC, Intel Xeon).", "vibrations by B3LYP-D4 in C-PCM water, in PySCF, 4 runs (16 to 19 atoms): 189 to 443 s each on 16 vCPUs (AMD EPYC).", "a search of outer waters by a learned potential (OrbMol-v2, with a cheap continuum), 12 runs (45 to 58 atoms): 580 to 1,805 s each on 32 vCPUs (AMD EPYC, Intel Xeon).", "relaxation with outer waters by B3LYP-D4 in C-PCM water, in PySCF, 12 runs (45 to 58 atoms): 387 to 1,214 s each on 16 vCPUs (AMD EPYC, Intel Xeon).", "def2-TZVPD single points in PySCF, in three functionals in SMD water, 10 runs (45 to 55 atoms): 629 to 1,086 s each on 16 vCPUs (AMD EPYC, Intel Xeon).", "vibrations with outer waters by B3LYP-D4 in C-PCM water, in PySCF, 15 runs (45 to 55 atoms): 1,207 to 2,744 s each on 32 vCPUs (AMD EPYC, Intel Xeon).", "a search for forms with more bound waters by a learned potential (OrbMol-v2, with a cheap continuum), with single points by B3LYP-D4 in C-PCM water in PySCF (22 atoms): 44 s on 8 vCPUs (Intel Xeon).", "def2-TZVPD single points in PySCF, in three functionals in SMD water, 2 runs (55 to 58 atoms): 716 to 1,068 s each on 32 vCPUs (AMD EPYC)."]}